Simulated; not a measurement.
{"property": "core-level binding energies and their shifts (XPS)", "surface": "α-cristobalite SiO₂(101) with 4.9 single silanols per nm²", "species": "What this step leaves on the surface.", "step": "First ligand exchange, on α-cristobalite SiO₂(101) with 4.9 single silanols per nm²: PO(OMe)₃ binds at O–H and loses OMe as MeOH", "equation": "O–H* + PO(OMe)₃ → O–PO(OMe)₂* + MeOH", "notation": "A star marks what is bound to the surface. OMe is methoxo.", "molecules": ["PO(OMe)₃, trimethyl phosphate", "MeOH, methanol"], "structure_from": "r²SCAN+rVV10 in our DFT code relaxed it, after a search with a learned potential. In that functional the step's energy is -0.72 eV, where a negative one is downhill. That doesn't show that the step occurs, and the product may have lower forms.", "series": ["Core levels after a step on several surfaces: PO(OMe)₃ binds at X–H and loses OMe as MeOH, changing the surface", "Core levels after a step on α-cristobalite SiO₂(101) with 4.9 single silanols per nm²: POL₃ binds at O–H and loses L as HL, changing the ligand L", "Core levels after a step on α-cristobalite SiO₂(101) with 4.9 single silanols per nm²: a precursor of P binds at O–H and loses OMe as MeOH, changing the rest of the precursor"], "slab": "The slab was cut from the bulk crystal, with two sheets of tetrahedra. Its lowest layers are held at the bulk's places, and their cut bonds are capped with H. Its top was annealed with the learned potential PET-MAD-S 1.6, and r²SCAN+rVV10 then chose among several forms. Here its cell has 67 O, 32 Si, 21 H, P and 2 C in all, on 1.63 nm², which makes 0.61 of the added species per nm².", "definition": "A binding energy is the energy that takes one electron out of that atom's core shell, with the other electrons relaxed and the nuclei held, as in the main line of an X-ray photoelectron spectrum (XPS). It counts from the clean face's vacuum level, with the substrate's own lines held where they are on the clean face, as spectra are aligned in practice. A measured spectrum counts from the sample's Fermi level, and so lies several eV lower, so it's the distances between the lines here, the substrate's included, that compare with one. A shift is this line less the other, so that a positive one is a higher binding energy. Its initial-state part is the change in the depth of the shell's Kohn–Sham level without a hole, and its final-state part is the rest, which is negative where the hole is better screened. Satellites, multiplets and vibrations are left out.", "method": "Plane-wave PAW DFT in VASP 6.6.1, in r²SCAN, HSE06 and PBEsol, all on that one structure, with a cutoff of 450 eV, real-space projectors, Gaussian smearing of 0.05 eV, the Γ point, and the Coulomb kernel cut off across the vacuum. The PAW files are O, Si_GW, H, P_GW and C. Each energy is the difference of two self-consistent total energies, with and without the hole (ΔSCF). The hole is spherical and has no spin, and the rest of the core is frozen. The runs have no spin. The electron leaves the slab. Our own classical correction turns the thin slab, with a hole in every cell, into a thick solid with one hole. It treats the hole as a charge in a layered dielectric (after Komsa and Pasquarello, Phys. Rev. Lett. 110, 095505, 2013), whose permittivity is the slab's own answer to a field in r²SCAN. With a hole the bands' fillings are held, with few or no empty bands, so VASP's warnings of too few bands and of their order are expected. The energy is minimised until a step gains under 3 meV, or for at most 16 steps (twice, if those still gain over 30), in PBEsol from the ground state's orbitals, and then in each other functional from the last one's. That aims at the state which grows out of the ground state, though where the hole pulls an empty level down, electrons can drift into it. Charges are Bader's, from critic2, and count the hole's own. They're only a rough guide to a shift, since a hole makes its atom's basin swell, and the border between two atoms of one element moves easily. So a species' gain of Bader electrons overstates what the hole draws from the slab, most of all where its atom is bonded to the surface. A bond here is a distance within about 0.4 Å of the sum of two covalent radii.", "scale": "The calculation gives only differences, so each functional is made to match one measured line of each element, which no shift depends on: P 2p3/2 at 137.04 eV in PH3 gas (our estimate from the 136.87 eV of Perry et al., 1974, on a later calibration); O 1s at 539.9 eV in H2O gas (as given by Ozaki et al., 2016); C 1s at 290.84 eV in CH4 gas (as given by Wang and Chong, 2025); Si 2p3/2 at 107.1 eV in SiH4 gas (our estimate from the 107.3 eV that Ozaki et al., 2016 give for Si 2p, which we take for the doublet's centre).", "known_errors": "Our lab check was on OH, water and small molecules on oxides, half of them on TiO₂. r²SCAN missed 14 measured shifts between two lines of one element in one sample by 0.30 eV on average, or 11% of their mean size (HSE06 by 0.31 eV and PBEsol by 0.29 eV), and by 1.1 at most, and had the right sign in 14 of the 14 of 0.2 eV or more. It missed 4 distances between lines of unlike elements by 0.34 eV on average, or 0.16% (HSE06 by 0.26 eV and PBEsol by 0.53 eV), and by 0.5 at most. That met our own marks. It had no case like this one, with such a species on this sort of substrate, so these values' errors may be larger. On the molecules by which we chose the PAW files, r²SCAN's shifts differed on average from those of all-electron PySCF, whose whole core relaxes, by 0.25 eV for P (7%; 6 molecules; 0.10 eV in the final-state part alone), 0.03 eV for O (2%; 8 molecules; 0.05 eV in the final-state part alone), 0.05 eV for C (1%; 10 molecules; 0.03 eV in the final-state part alone) and 0.18 eV for Si (7%; 6 molecules; 0.11 eV in the final-state part alone). In tests on a few insulators and semiconductors, a line moved by 0.03 eV on average and 0.16 at most with the holes twice as far apart, at the same coverage (21 holes, in PBEsol); by 0.03 eV on average and 0.10 at most with a thicker slab (9 holes, in PBEsol); by 0.01 eV on average and 0.08 at most with a finer k-mesh (15 holes, in PBEsol); by 0.03 eV on average and 0.13 at most with a cutoff of 600 eV and exact projectors (9 holes, in r²SCAN). Between our thin slabs of one compound, the distance of the substrate's own lines from each other varies by up to about 0.4 eV (0.7 in SrTiO₃). No shift of a surface species from a free molecule was checked against measurements, and such a one also has the error of the face's vacuum level. The lines are for this coverage, and include the field of the species in the other cells. In three PBEsol tests outside metals, a quarter of the coverage moved a line by 0.14 to 0.37 eV, or 14 to 27% of the species' change to the vacuum level. A line also depends on its structure: bonds 0.02 Å shorter moved one molecule's Hf 4f by 0.22 eV.", "substrate": {"about": "Its own lines are of a hole on one atom near the clean slab's middle, which is only 4 Å under its outermost atoms, moved by their initial-state shifts to the mean of that element's atoms there.", "binding_energy_eV": {"Si 2p3/2": {"r²SCAN": 108.64, "HSE06": 108.69, "PBEsol": 108.4}, "O 1s": {"r²SCAN": 537.97, "HSE06": 537.95, "PBEsol": 537.94}}, "electronic_permittivity_in_the_slab's_middle_in_r²SCAN": 2.2, "change_of_the_vacuum_level_from_the_clean_face's_in_r²SCAN_eV": -0.18}, "lines": [{"line": "P 2p3/2", "atom": "P1", "which_is": "P in C2H6O3P, bonded to 3 O, and to O of the surface", "atoms_like_it_with_itself": 1, "bond_lengths_ang": {"O": [1.48, 1.55, 1.56], "surface O": [1.58]}, "height_over_the_clean_face's_outermost_heavy_atom_ang": 1.3, "binding_energy_eV": {"r²SCAN": 140.25, "HSE06": 140.36, "PBEsol": 139.92}, "in_r²SCAN": {"bader_charge_without_and_with_the_hole_e": [3.75, 3.54], "species'_gain_of_bader_electrons_with_the_hole": 0.33, "correction_for_the_hole's_images_already_included_eV": 2.19}}, {"line": "O 1s", "atom": "O2", "which_is": "O in C2H6O3P, bonded to P", "atoms_like_it_with_itself": 1, "bond_lengths_ang": {"P": [1.48]}, "hydrogen_bonds": ["accepted from O, 1.69 Å from the H", "accepted from O, 1.77 Å from the H"], "height_over_the_clean_face's_outermost_heavy_atom_ang": 0.9, "binding_energy_eV": {"r²SCAN": 537.45, "HSE06": 537.41, "PBEsol": 537.51}, "shifts": [{"from": "the substrate's own line", "eV": {"r²SCAN": -0.53, "HSE06": -0.54, "PBEsol": -0.43}, "initial-state_part_in_r²SCAN_eV": -0.46, "final-state_part_in_r²SCAN_eV": -0.07}], "in_r²SCAN": {"bader_charge_without_and_with_the_hole_e": [-1.5, -0.83], "species'_gain_of_bader_electrons_with_the_hole": 0.17, "correction_for_the_hole's_images_already_included_eV": 2.17}}, {"line": "C 1s", "atom": "C3", "which_is": "C in C2H6O3P, bonded to 3 H and O", "atoms_like_it_with_itself": 2, "bond_lengths_ang": {"H": [1.09, 1.09, 1.09], "O": [1.45]}, "height_over_the_clean_face's_outermost_heavy_atom_ang": 2.2, "binding_energy_eV": {"r²SCAN": 292.55, "HSE06": 292.59, "PBEsol": 292.46}, "in_r²SCAN": {"bader_charge_without_and_with_the_hole_e": [0.42, -0.59], "species'_gain_of_bader_electrons_with_the_hole": 0.07, "range_of_the_like_atoms'_initial-state_shifts_from_this_one_eV": [0.0, 0.2], "correction_for_the_hole's_images_already_included_eV": 2.27}}, {"line": "O 1s", "atom": "O4", "which_is": "O in C2H6O3P, bonded to C and P", "atoms_like_it_with_itself": 2, "bond_lengths_ang": {"C": [1.45], "P": [1.55]}, "height_over_the_clean_face's_outermost_heavy_atom_ang": 2.4, "binding_energy_eV": {"r²SCAN": 539.32, "HSE06": 539.32, "PBEsol": 539.38}, "shifts": [{"from": "the substrate's own line", "eV": {"r²SCAN": 1.34, "HSE06": 1.37, "PBEsol": 1.44}, "initial-state_part_in_r²SCAN_eV": 1.0, "final-state_part_in_r²SCAN_eV": 0.34}], "in_r²SCAN": {"bader_charge_without_and_with_the_hole_e": [-1.34, -0.75], "species'_gain_of_bader_electrons_with_the_hole": 0.11, "range_of_the_like_atoms'_initial-state_shifts_from_this_one_eV": [0.0, 0.08], "correction_for_the_hole's_images_already_included_eV": 2.26}}, {"line": "O 1s", "atom": "O5", "which_is": "surface O bonded to Si, and to P of the species", "atoms_like_it_with_itself": 1, "bond_lengths_ang": {"Si": [1.65], "species P": [1.58]}, "height_over_the_clean_face's_outermost_heavy_atom_ang": 0.1, "binding_energy_eV": {"r²SCAN": 538.95, "HSE06": 538.93, "PBEsol": 538.91}, "shifts": [{"from": "the substrate's own line", "eV": {"r²SCAN": 0.97, "HSE06": 0.98, "PBEsol": 0.97}, "initial-state_part_in_r²SCAN_eV": 0.91, "final-state_part_in_r²SCAN_eV": 0.06}], "in_r²SCAN": {"bader_charge_without_and_with_the_hole_e": [-1.59, -0.9], "correction_for_the_hole's_images_already_included_eV": 2.1}}], "agreement_of_the_functionals": {"shifts_whose_sign_they_agree_on": 3, "shifts_whose_sign_they_disagree_on": 0, "their_mean_span": "0.07 eV, or 8% of the shifts' mean size"}, "clean_face's_top_atoms'_binding_energies_in_r²SCAN_eV": ["O bonded to H and Si, 0.3 Å deep: 538.52", "O bonded to 2 Si, 1.3 Å deep: 538.13", "O bonded to 2 Si, 1.9 Å deep: 538.04", "O bonded to 2 Si, 2.9 Å deep: 537.98"], "structure": {"about": "In Å, with z along the outward normal. The atoms with lines are numbered, and the rest of the species and the slab's nearest atoms follow.", "cell_ang": [[12.857, 0.0, 0.0], [-2.052, 12.692, 0.0], [0.0, 0.0, 22.0]], "atoms": ["P1 0.00 0.00 0.00", "O2 -1.37 0.41 -0.39", "C3 -0.53 -2.39 0.83", "O4 0.09 -1.10 1.09", "O5 0.81 -0.59 -1.22", "C 0.80 2.47 0.08", "O 0.85 1.14 0.65", "H 1.21 2.47 -0.93", "H -0.23 2.84 0.06", "H 1.41 3.09 0.73", "H -0.09 -2.85 -0.05", "H -0.33 -2.99 1.71", "H -1.61 -2.26 0.70", "Si 1.10 -0.04 -2.74", "H -2.40 -0.70 -1.14", "H -2.43 1.75 -0.86", "O 1.12 -4.40 -1.58", "O 2.41 0.89 -2.64", "O -0.17 0.85 -3.16", "O 1.27 -1.28 -3.74", "O -3.00 -1.36 -1.54", "O -3.04 2.42 -1.23", "H 2.02 -4.26 -1.27", "O 1.11 4.17 -3.36", "O -1.39 4.03 -2.62", "O 2.87 5.23 -1.66", "O 3.53 3.22 -3.26", "Si 2.66 4.57 -3.13", "Si 3.44 1.65 -3.63"]}, "run_times": ["the ground state of a slab in VASP, in PBEsol and then r²SCAN and then HSE06, with its answer to a field (123 atoms): 1,410 s on 16 vCPUs (AMD EPYC).", "a core hole of a slab in VASP, in PBEsol and then r²SCAN and then HSE06, 5 runs (123 atoms): 617 to 756 s each on 16 vCPUs (AMD EPYC, Intel Xeon)."]}